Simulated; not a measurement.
{"formula": "Ba2Pd4Ge3Sb", "space_group": "P-4m2", "property": "Mössbauer parameters", "of": {"nucleus": "121Sb"}, "method": {"name": "r²SCAN", "program": "dft", "known_error": "In our tests its isomer shifts missed 16 measured ones by 0.5 mm/s on average, and its quadrupole couplings missed 83 measured ones of various elements, three of them Sb's, by 10% in the median."}, "notes": ["The parameters are for atoms at rest. Velocities are for the γ ray of 37.13 keV. The coupling is eQVzz, for the ground level's tabulated quadrupole moment Q of −543 mb (Stone, IAEA, INDC(NDS)-0833, 2021).", "The isomer shift is against InSb, from the density at the nucleus by a straight line that is fitted to the measured shifts of 16 sites. In our tests that line put InSb itself at +0.47 mm/s, and not at zero. How well it ranks similar crystals hasn't been tested.", "Spin–orbit coupling is left out, which can move the gradients at and beside Sb. In our tests it moved some heavy elements' by next to nothing, and Bi's in Bi₂Se₃ by over half."], "values": {"sites": {"Sb": {"isomer_shift_mm_per_s": 0.17, "quadrupole_coupling_mm_per_s": 9.39, "Vzz_1e21_V_per_m2": -21.4, "asymmetry": 0, "Vzz_axis": "along c"}}}, "structure": {"cell": {"a": 4.621, "c": 10.286}, "sites": [["Ba", "2g", 0, 0.5, 0.2471], ["Pd", "1a", 0, 0, 0], ["Pd", "1b", 0.5, 0.5, 0], ["Pd", "2g", 0, 0.5, 0.6348], ["Ge", "1c", 0.5, 0.5, 0.5], ["Ge", "2g", 0, 0.5, 0.8904], ["Sb", "1d", 0, 0, 0.5]], "relaxed_in": "r²SCAN", "starting_structure": "a calculated one from the Alexandria database"}, "ground_state": {"method": "r²SCAN", "program": "dft", "energy_above_hull_meV_per_atom": 55, "magnetic_order": "none"}, "notes_on_the_results": {"notes": ["By Löwdin's projections, Sb's valence shell holds 1.54 s and 3.34 p electrons, of which the p orbital along the axis of Vzz holds 1.25 electrons, and the two across it 1.04 each on average. These counts move charge from anions to cations, so they compare only between sites with like neighbours, and to about 0.03 electron. In our tests such counts followed large changes of a gradient, but not always those of about 10%. In a few test crystals an s electron was worth about −19 mm/s of shift, and a p electron +1."]}, "run_times": {"this_property": ["r²SCAN single point with electric field gradients, 2 runs (10 atoms): 23 s (968 k-points) and 34 s (1,800 k-points) on 16 vCPUs (AMD EPYC).", "r²SCAN single point (10 atoms, 384 k-points): 48 s on 4 vCPUs (AMD EPYC).", "Together these used 18 vCPU-minutes."]}}